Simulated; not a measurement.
{"material": "amorphous Zr₈₁Ta₁₉ oxide", "family": "amorphous high-κ oxides", "design": {"base": "Zr", "second": "Ta", "second_percent": 19, "third": null, "third_percent": 0, "fourth": null, "fourth_percent": 0, "nitrogen": 0}, "nominal_atomic_percent": {"O": 67.69, "Ta": 6.14, "Zr": 26.17}, "method": "One cell of this glass, which learned potentials quenched from the melt and DFT then relaxed. One cell's values scatter about the glass's. Springs kept the hot anions from pairing. So fast a quench leaves more disorder than a real glass has, and the composition may really crystallise or unmix. VASP then calculated the cells in r²SCAN+rVV10 at one k-point, without spin. A cell counts as relaxed if no force is over 0.15 eV/Å. A learned potential proposes how the ions follow a strain or a field, and directions in which it slides are pinned. That can leave one cell's modulus a fifth too high. The moduli are Voigt's averages, an upper bound. Neighbours are counted within 1.32 times the cation's usual distance to its three nearest anions, and their means are over the cations. The mean bond length averages each kind of bond's median. The formation energy is from the elements' crystals and molecules, whose runs had their own cutoff and k-meshes, with no correction. The electrons' responses are plain r²SCAN's. The spectrum is of independent electrons on a finer mesh, with the empty bands raised by HSE06's shift. Tauc's line is fitted where α is 30,000 to 200,000 per cm, and no gap is given where it ends well below the cells' lowest transitions. The index is at 633 nm, from ε∞ in a finite field, with that spectrum's dispersion.", "check_against_measurements": {"summary": "Against measurements on dense films and bulk glasses of oxides and oxynitrides, this method's mean error, and its root-mean-square error in a change, were: density 1% low and 5% (45 cases); Young's modulus 18% low and 21% (29 cases); index 1% high and 3% (34 cases); dielectric constant κ 3% low and 37% (76 cases); Tauc gap 13% low and 23% (31 cases, and 1 with no value). Over amorphous materials of all sorts, they were 1% high and 2% for 50 bond lengths, and 1% high and 13% for 53 coordination numbers. No formation energy or thermal conductivity was compared.", "properties": {"density": {"bar": "met", "least_change_taken_as_resolved": "12%"}, "Young's modulus": {"bar": "missed, with an error in a change of 21% (23% among films), against a bar of 11% and 64% for predicting no change", "least_change_taken_as_resolved": "26%"}, "refractive index": {"bar": "missed, with an error in a change of 4.1% among films, against a bar of 3.5% and 19% for predicting no change", "least_change_taken_as_resolved": "7%"}, "dielectric constant κ": {"bar": "missed, with an error in a change of 37% (45% among films), against a bar of 15% and 90% for predicting no change", "least_change_taken_as_resolved": "57%"}, "Tauc gap": {"bar": "missed, with an error in a change of 23%, against a bar of 9% and 39% for predicting no change", "least_change_taken_as_resolved": "26%"}, "mean bond length": {"bar": "missed, with an error in a change of 2.7% among films, against a bar of 2% and 22% for predicting no change", "least_change_taken_as_resolved": "4%"}, "mean coordination number": {"bar": "missed, with an error in a change of 13% (15% among films), against a bar of 10% and 69% for predicting no change", "least_change_taken_as_resolved": "17%"}}}, "known_limit": "In the comparison with measurements, five of nine films with much La or Zr had a calculated κ of 1.6 to 1.8 times the measured one, though two of LaLuO₃ had a third too little. So a rise in κ that comes from adding either may not be real.", "atoms_in_the_cell": {"O": 67, "Ta": 6, "Zr": 26}, "density_g_per_cm3": 6.3, "youngs_modulus_gpa": 129.14, "mean_coordination": 6.562, "mean_bond_length_angstrom": 2.118, "formation_energy_ev_per_atom": -3.558, "bulk_modulus_gpa": 121.203, "shear_modulus_gpa": 48.827, "failures": [], "structure_from_the_learned_potential": {"cubic_cell_side_angstrom": 10.631, "positions_angstrom": {"O": [[9.176, 0.034, 2.845], [4.356, 3.23, 10.402], [2.273, 8.065, 0.423], [9.12, 6.597, 6.047], [2.713, 0.846, 10.318], [6.362, 4.494, 9.593], [1.235, 10.199, 1.894], [8.692, 5.096, 8.57], [1.698, 2.78, 6.162], [0.198, 5.07, 1.738], [6.912, 8.28, 9.907], [10.174, 9.816, 7.009], [4.651, 8.718, 0.393], [7.503, 4.405, 1.347], [1.71, 8.333, 8.126], [8.234, 10.525, 0.088], [2.846, 6.098, 1.831], [10.08, 7.845, 1.628], [0.877, 1.396, 4.032], [0.394, 2.124, 1.264], [2.785, 5.665, 9.915], [3.125, 5.616, 7.386], [0.215, 6.412, 10.134], [0.035, 9.397, 10.018], [7.444, 9.8, 5.647], [4.59, 8.457, 5.793], [4.318, 0.714, 6.405], [6.007, 5.193, 3.768], [5.014, 6.573, 9.339], [1.332, 6.769, 5.652], [7.547, 8.469, 1.779], [6.256, 2.267, 4.34], [8.954, 7.763, 8.575], [1.845, 9.843, 5.11], [4.122, 3.601, 5.125], [0.392, 3.649, 9.828], [6.271, 1.562, 9.693], [1.178, 7.621, 3.272], [4.919, 0.463, 1.152], [3.514, 8.891, 2.969], [9.279, 2.839, 2.904], [4.833, 10.144, 8.669], [2.621, 3.291, 1.978], [0.598, 4.816, 7.416], [7.147, 1.85, 1.811], [5.243, 6.077, 1.471], [5.289, 3.269, 2.144], [6.85, 1.842, 6.962], [2.051, 4.615, 3.805], [5.853, 5.093, 6.901], [1.994, 0.71, 7.672], [10.311, 1.06, 8.913], [7.649, 3.989, 5.444], [10.503, 4.544, 4.899], [4.748, 2.949, 7.654], [3.597, 1.158, 3.572], [8.639, 5.688, 3.297], [9.374, 2.704, 7.287], [8.435, 2.734, 10.3], [2.575, 3.069, 8.781], [6.847, 7.564, 4.084], [8.21, 6.423, 0.2], [9.569, 8.613, 4.522], [3.829, 6.228, 4.635], [6.697, 7.663, 7.099], [6.031, 10.371, 3.538], [7.42, 10.197, 8.182]], "Ta": [[3.985, 6.942, 0.333], [6.256, 3.128, 0.298], [0.98, 6.794, 1.305], [5.303, 1.284, 2.862], [0.721, 9.967, 8.403], [5.859, 3.238, 6.052]], "Zr": [[1.478, 6.387, 8.462], [7.489, 3.644, 3.316], [8.664, 8.497, 6.71], [8.144, 1.429, 8.496], [0.675, 3.254, 3.055], [4.334, 4.628, 8.74], [2.084, 2.74, 0.188], [9.359, 4.681, 10.496], [7.17, 6.499, 2.188], [9.123, 1.374, 1.276], [2.822, 8.043, 4.634], [8.962, 8.451, 10.601], [2.118, 4.801, 5.772], [10.255, 6.581, 4.277], [3.979, 4.733, 3.011], [7.734, 9.366, 3.612], [7.121, 6.529, 8.884], [3.854, 1.329, 8.533], [0.376, 10.018, 3.58], [3.092, 9.874, 1.306], [5.759, 9.914, 6.775], [5.691, 6.651, 5.447], [6.168, 10.062, 10.254], [0.679, 2.621, 8.007], [2.558, 1.128, 5.34], [9.224, 4.6, 6.575]]}}, "structure_relaxed_by_dft": {"cubic_cell_side_angstrom": 10.609, "positions_angstrom": {"O": [[9.158, 0.046, 2.839], [4.35, 3.085, 10.325], [2.261, 8.051, 0.439], [9.054, 6.587, 6.025], [2.649, 0.819, 10.29], [6.312, 4.488, 9.586], [1.225, 10.177, 1.923], [8.651, 5.061, 8.556], [1.688, 2.793, 6.139], [0.176, 5.043, 1.707], [6.906, 8.267, 9.828], [10.233, 9.778, 7.023], [4.649, 8.697, 0.405], [7.493, 4.392, 1.337], [1.783, 8.348, 8.148], [8.239, 10.503, 0.054], [2.819, 6.084, 1.82], [9.999, 7.806, 1.661], [0.874, 1.412, 4.053], [0.404, 2.112, 1.272], [2.761, 5.64, 9.899], [3.115, 5.614, 7.368], [0.21, 6.439, 10.118], [0.064, 9.376, 10.021], [7.406, 9.778, 5.612], [4.574, 8.412, 5.768], [4.361, 0.712, 6.392], [5.985, 5.172, 3.762], [4.984, 6.569, 9.32], [1.307, 6.777, 5.682], [7.471, 8.492, 1.719], [6.248, 2.263, 4.321], [8.956, 7.716, 8.541], [1.875, 9.839, 5.11], [4.082, 3.561, 5.079], [0.376, 3.645, 9.811], [6.256, 1.527, 9.641], [1.164, 7.584, 3.268], [4.889, 0.471, 1.136], [3.509, 8.828, 2.962], [9.259, 2.83, 2.892], [4.859, 10.116, 8.672], [2.63, 3.281, 1.996], [0.588, 4.805, 7.401], [7.126, 1.827, 1.792], [5.22, 6.049, 1.47], [5.278, 3.264, 2.104], [6.857, 1.919, 6.982], [2.008, 4.665, 3.781], [5.836, 5.084, 6.89], [2.043, 0.746, 7.658], [10.316, 1.065, 8.921], [7.631, 3.997, 5.423], [10.47, 4.541, 4.891], [4.677, 2.966, 7.598], [3.57, 1.11, 3.543], [8.608, 5.673, 3.277], [9.375, 2.681, 7.258], [8.396, 2.724, 10.287], [2.566, 3.092, 8.78], [6.833, 7.547, 4.037], [8.175, 6.409, 0.184], [9.551, 8.619, 4.528], [3.813, 6.197, 4.641], [6.68, 7.651, 7.073], [6.011, 10.352, 3.505], [7.477, 10.157, 8.102]], "Ta": [[3.963, 6.929, 0.332], [6.262, 3.097, 0.29], [0.961, 6.789, 1.325], [5.282, 1.294, 2.848], [0.795, 9.979, 8.429], [5.847, 3.227, 6.03]], "Zr": [[1.469, 6.4, 8.419], [7.478, 3.645, 3.304], [8.663, 8.527, 6.709], [8.166, 1.403, 8.476], [0.662, 3.248, 3.075], [4.298, 4.617, 8.727], [2.069, 2.741, 0.202], [9.345, 4.673, 10.491], [7.143, 6.495, 2.155], [9.122, 1.358, 1.265], [2.804, 8.018, 4.645], [8.96, 8.421, 10.554], [2.113, 4.794, 5.747], [10.2, 6.57, 4.28], [3.953, 4.729, 2.997], [7.709, 9.355, 3.581], [7.09, 6.508, 8.841], [3.932, 1.359, 8.608], [0.371, 10.025, 3.616], [3.082, 9.853, 1.327], [5.727, 9.831, 6.768], [5.695, 6.622, 5.422], [6.175, 10.016, 10.282], [0.704, 2.623, 7.983], [2.6, 1.145, 5.362], [9.194, 4.588, 6.58]]}}, "run_times": ["melt and quench on the learned potential PET-MAD-S 1.6 (with VASP's single points, to correct its pressure), 6 runs (99 atoms): 3,419 to 7,706 s each on 4 vCPUs (AMD EPYC, Intel Xeon).", "r²SCAN+rVV10 relaxation in VASP, 6 runs (99 atoms): 344 to 1,109 s each on 16 vCPUs (AMD EPYC, Intel Xeon).", "r²SCAN response to a field in VASP, 4 runs (99 atoms): 1,008 to 2,442 s each on 16 vCPUs (AMD EPYC, Intel Xeon).", "r²SCAN+rVV10 force constants in VASP, 4 runs (99 atoms): 473 to 808 s each on 16 vCPUs (AMD EPYC, Intel Xeon).", "r²SCAN+rVV10 elastic constants in VASP, 6 runs (99 atoms): 885 to 1,201 s each on 16 vCPUs (AMD EPYC, Intel Xeon).", "HSE06 levels in VASP, 4 runs (99 atoms): 168 to 422 s each on 16 vCPUs (AMD EPYC, Intel Xeon).", "r²SCAN optical spectrum in VASP, 4 runs (99 atoms): 597 to 1,136 s each on 16 vCPUs (AMD EPYC, Intel Xeon)."]}